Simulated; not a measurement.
{"formula": "Ni2NbAl", "space_group": "Fm-3m", "property": "surface energy and work function", "of": {"face": "(1 0 0)", "terminations": ["2 Ni, with NbAl at 1.49 Å beneath it as cut", "NbAl, with 2 Ni at 1.49 Å beneath it as cut"]}, "method": {"name": "r²SCAN on a slab", "program": "dft", "known_error": "In our r²SCAN tests, work functions were 0.2 eV too low on average and up to 0.7 (37 faces of 16 crystals), and five elements' mean surface energies within 21% of measurement; compounds' are untested."}, "notes": ["The slab has no spin, so any moment that Ni would take up at the face is left out.", "The surface stress is rough: in our test on one face of a metal, it went from 0.8 to 1.9 N/m with the mesh and the thickness.", "The cut breaks 22.6 Ni–Al (2.58 Å), 22.6 Ni–Nb (2.58 Å), 11.3 Nb–Al (2.97 Å) and 11.3 Ni–Ni (2.97 Å) bonds per nm², for the two new faces together.", "The slab's two sides differ, so its energy and stress are their means, and any pair of numbers is in the order of the terminations.", "The slab is bare and stoichiometric. A learned potential (PET-OMat) chose its cut and starting positions, from which r²SCAN relaxed it, with its middle held. A reconstruction may have been missed, and no other thickness was tried.", "The remaining notes are on the crystal's structure and ground state.", "A real form can lie above another if it is made at high pressure or temperature. DFT can also misrank two forms, as r²SCAN puts rutile above anatase, and hcp Co above bcc."], "structure": {"cell": {"a": 5.948}, "sites": [["Ni", "8c", 0.25, 0.25, 0.25], ["Nb", "4a", 0, 0, 0], ["Al", "4b", 0.5, 0.5, 0.5]], "relaxed_in": "r²SCAN", "starting_structure": "a calculated one from the Materials Project", "slab": {"atoms": 20, "thickness_A": 14.9, "surface_cell": {"a": 4.21, "b": 4.21, "gamma": 90.0}}}, "values": {"mean_surface_energy_J_per_m2": 2.6, "work_function_eV": [4.74, 4.18], "mean_tensile_surface_stress_averaged_over_directions_N_per_m": 3.0, "outer_atoms_move_out_from_slab_middle_A": [{"Ni": -0.17}, {"Nb": -0.05, "Al": -0.01}]}, "ground_state": {"method": "r²SCAN", "program": "dft", "energy_above_hull_meV_per_atom": 19, "magnetic_order": "none"}, "notes_on_the_results": {"notes": ["Another cut of this face gives 2.68 J/m².", "The remaining notes are on the crystal's structure and ground state.", "The crystal lies 19 meV per atom above another structure of this formula, one from Alexandria in space group P6_3/mmc."]}, "run_times": {"this_property": ["The learned potential PET-OMat, first guess at the structure, which DFT may not use (4 atoms): 7 s on 4 vCPUs (Intel Xeon).", "The learned potential PET-OMat, screening and relaxations of candidate slabs, 3 runs (at most 112 atoms): from 33 s (1 face) to 81 s (7 faces) on 16 vCPUs (AMD EPYC), summing to 2.6 min.", "r²SCAN relaxation in a fixed cell, 5 runs (cell with vacuum): from 10 s (20 atoms, 81 k-points, 4 steps) to 47 s (40 atoms, 45 k-points, 5 steps) on 16 vCPUs (AMD EPYC), summing to 2.5 min.", "r²SCAN single point, 7 runs: from 13 s (20 atoms, 169 k-points, cell with vacuum) to 67 s (40 atoms, 91 k-points, cell with vacuum) on 16 vCPUs (AMD EPYC), summing to 4.1 min.", "r²SCAN single point, 3 runs (4 atoms): from 23 s (3,211 k-points) to 49 s (4,030 k-points) on 4 vCPUs (AMD EPYC), summing to 97 s.", "Together these used 2.6 vCPU-hours.", "These runs were for 5 cuts of its faces together."]}}